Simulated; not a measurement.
{"formula": "InZr3F15", "space_group": "R-3c", "property": "lattice thermal conductivity", "of": {"temperature_K": 300}, "method": {"name": "the phonons' Boltzmann equation with three-phonon, four-phonon and isotope scattering, and wave-like tunnelling between branches, on forces from r²SCAN", "program": "The DFT code, phono3py 4.13 and FourPhonon 1.3, with our own scripts for the force constants", "known_error": "In our test of r²SCAN near 300 K on 44 crystals that are bonded in three dimensions, it lay typically 13% above single crystals' measured values and 50% above polycrystals', and one in ten was off by a factor of 2."}, "notes": ["The crystal is taken as perfectly ordered, and any mixing of its elements on one kind of site, as in a solid solution, would usually lower the conductivity, and greatly if their masses differ widely.", "The conductivity is a mean over directions, for the perfect lattice as it is at 0 K, whether or not that survives to this temperature.", "The force constants were fitted to the forces in 38 randomly displaced supercells, with Born charges found by perturbation theory with r²SCAN.", "The strongest bonds set the cubic forces' share, which says little of a loosely held atom.", "The carriers' medians are weighted by the heat that each mode carries, and that of the free path needn't be the product of the other two. These medians follow whichever modes still carry the heat, so more scattering can raise them.", "Branches are counted from the lowest at each wavevector.", "The phonons' mesh has 135 wavevectors, and a listed mode's share of the heat is that of all its equivalent wavevectors together. The modes nearest Γ also stand for the longer waves that the mesh misses, so their shares, and those of the lowest frequencies, depend on the mesh. The four-phonon rates are sampled at random, so the lifetime and share of a mode that is scattered mostly that way can be far off.", "Tunnelling between branches is in the conductivity, and is left out of the shares of the heat and of the medians.", "An element's sites are numbered in the order in which the structure lists them.", "Wavevectors q are in the reciprocal axes of the conventional cell. After ≡ comes the shortest equivalent one.", "The remaining notes are on the crystal's structure and ground state.", "The gap of a halide in r²SCAN is typically 25 to 35% too narrow, by our tests."], "structure": {"cell": {"a": 12.125, "c": 11.135}, "sites": [["In", "6a", 0, 0, 0.25], ["Zr", "18e", 0.4304, 0, 0.25], ["F", "18e", 0.7119, 0, 0.25], ["F", "36f", 0.0513, 0.4753, 0.6236], ["F", "36f", 0.0761, 0.1593, 0.1393]], "relaxed_in": "r²SCAN", "starting_structure": "a calculated one from the Materials Project"}, "values": {"conductivity_W_per_m_K": 2.6, "conductivity_by_axis_W_per_m_K": {"a": 2.3, "b": 2.3, "c": 3.2}, "isotopically_pure_conductivity_W_per_m_K": 2.6, "conductivity_in_100_nm_grains_W_per_m_K": 2.4, "conductivity_by_axis_within_one_100_nm_grain_W_per_m_K": {"a": 2.2, "b": 2.2, "c": 3.0}, "frequency_below_which_heat_is_carried_in_100_nm_grains_cm-1": {"50%": 84, "90%": 255}, "percent_of_heat_by_the_lowest_three_branches_in_100_nm_grains": 36, "lattice_thermal_diffusivity_mm2_per_s": 0.95, "isochoric_heat_capacity_MJ_per_m3_K": 2.77, "heat_carriers": {"median_free_path_nm": 5.1, "median_speed_km_per_s": 2.4, "median_lifetime_ps": 2.0, "percent_of_heat_capacity_that_carries_half_the_heat": 1.8}, "frequency_below_which_heat_is_carried_cm-1": {"50%": 77, "90%": 239}, "percent_of_heat_by_frequency_cm-1": {"0 to 50": 32, "50 to 100": 35, "100 to 150": 13, "150 to 200": 6, "200 to 250": 4, "250 to 300": 4, "300 to 350": 2, "over 350": 3}, "percent_of_heat_by_branch": {"1": 16, "2": 17, "3": 8, "4": 10, "5": 3, "6": 5, "7 to 114": 42}, "modes_that_carry_the_most_heat": [{"branch": 2, "at": "q = (1/3, 0, 0)", "equivalent_wavevectors": 6, "frequency_cm-1": 39, "speed_km_per_s": 4.7, "lifetime_ps": 7.8, "percent_of_heat": 8.0}, {"branch": 1, "at": "q = (0, 1/3, 1/5)", "equivalent_wavevectors": 6, "frequency_cm-1": 43, "speed_km_per_s": 4.7, "lifetime_ps": 4.6, "percent_of_heat": 4.0}, {"branch": 1, "at": "q = (1/3, 0, 0)", "equivalent_wavevectors": 6, "frequency_cm-1": 34, "speed_km_per_s": 3.6, "lifetime_ps": 5.9, "percent_of_heat": 3.6}, {"branch": 4, "at": "q = (0, 1/3, 1/5)", "equivalent_wavevectors": 6, "frequency_cm-1": 62, "speed_km_per_s": 4.8, "lifetime_ps": 4.0, "percent_of_heat": 3.5}, {"branch": 4, "at": "q = (1/3, 0, 0)", "equivalent_wavevectors": 6, "frequency_cm-1": 57, "speed_km_per_s": 4.4, "lifetime_ps": 3.2, "percent_of_heat": 2.9}, {"branch": 3, "at": "q = (0, 0, 1/5)", "equivalent_wavevectors": 2, "frequency_cm-1": 37, "speed_km_per_s": 5.9, "lifetime_ps": 10, "percent_of_heat": 2.9}, {"branch": 2, "at": "q = (1/3, 0, 1/5)", "equivalent_wavevectors": 6, "frequency_cm-1": 32, "speed_km_per_s": 2.6, "lifetime_ps": 9.4, "percent_of_heat": 2.4}, {"branch": 1, "at": "q = (0, 0, 1/5)", "equivalent_wavevectors": 2, "frequency_cm-1": 25, "speed_km_per_s": 4.2, "lifetime_ps": 12, "percent_of_heat": 1.7}], "heat_capacity_weighted_anharmonic_linewidth_percent_of_frequency": 3.6, "cubic_forces_at_classical_thermal_displacements_percent_of_harmonic": 16, "four_phonon_percent_of_heat_carrying_phonons_scattering": 19, "tunnelling_percent_of_conductivity": 34}, "ground_state": {"method": "r²SCAN", "program": "dft", "energy_above_hull_meV_per_atom": 0, "magnetic_order": "none"}, "notes_on_the_results": {"notes": ["The conductivity would be 21% higher without four-phonon scattering, and unchanged in the relaxation-time approximation.", "Our own correction for the longest sound waves, which phono3py's mesh samples poorly, gives 9% of the conductivity.", "The grains' walls are taken to scatter every phonon. The conductivity in grains includes 0.88 W/(m K) of tunnelling, which was calculated again with the walls' scattering added to the modes' widths. The values by axis within one grain include tunnelling.", "Tunnelling isn't calculated again for the mean values without four-phonon scattering and with one isotope of each element, but is held at 0.89 W/(m K).", "By the fitted force constants, the lowest optical mode at Γ is 60 cm⁻¹, with 40% of its kinetic energy on In, 36% on F (20% on F3 and 13% on F2) and 25% on Zr; and the lowest mode of the waves that double the cell, at q = (0, 1/2, 1) ≡ (1/2, 1/2, 0), is 22 cm⁻¹, with 68% of its kinetic energy on F (29% on F3 and 26% on F2), 19% on Zr and 13% on In. Under 40 cm⁻¹ the fit can be off by tens of cm⁻¹, and can hide a weak instability. A mode can be low because its atoms are heavy, so these shares needn't show which atom is held most loosely.", "A separate calculation of its harmonic spectrum, by frozen waves, found no imaginary mode at its own wavevectors."]}, "run_times": {"this_property": ["Drawing of randomly displaced supercells: 3 s on 4 vCPUs (Intel Xeon).", "r²SCAN single point, 42 runs: from 9 s (114 atoms, 4 k-points) to 42 s (190 atoms, 4 k-points) on 16 vCPUs (AMD EPYC), summing to 15 min.", "r²SCAN DFPT permittivity and Born charges with their ground state (38 atoms, 3×3×3 k-mesh, further k-points of its own for the field's response): 17 s on 16 vCPUs (AMD EPYC).", "phono3py and FourPhonon, phonon Boltzmann transport with three-phonon scattering and randomly sampled four-phonon processes, after a fit of force constants to given forces (38 atoms, 135 three-phonon q-points): 8.0 min on 16 vCPUs (AMD EPYC).", "Together these used 6.2 vCPU-hours."]}}